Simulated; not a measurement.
{"formula": "Au2ZnSn", "space_group": "Pmmn", "property": "Bader charges", "method": {"name": "r²SCAN, with Bader's analysis of the density", "program": "our DFT code", "known_error": "In our tests on over 100 crystals, our DFT code's and VASP's mean charges of an element differed by 0.01 e in the median, and by about 0.3 e at most, in perchlorates, where our DFT code's match a calculation with all the electrons."}, "notes": ["A Bader charge is not an oxidation state: in a salt it's usually smaller, and in an alloy it also counts how the atoms share the space.", "Our own script averages the atoms' charges, and gives any maximum of the density on a bond between two like atoms of a non-metal or metalloid to those atoms.", "Electrons between the atoms, as in an electride, count as an atom's unless the density has a maximum there.", "The values leave out spin–orbit coupling."], "structure": {"origin_choice": 2, "cell": {"a": 4.376, "b": 5.677, "c": 6.485}, "sites": [["Au", "4e", 0.25, 0.5054, 0.2217], ["Zn", "2a", 0.25, 0.25, 0.8772], ["Sn", "2b", 0.25, 0.75, 0.6177]], "relaxed_in": "r²SCAN", "starting_structure": "a calculated one from the Alexandria database"}, "values": {"mean_charges_e": {"Au": -0.63, "Zn": 0.55, "Sn": 0.72}, "mean_basin_volumes_Å3": {"Au": 22.9, "Zn": 13.6, "Sn": 21.1}}, "ground_state": {"method": "r²SCAN", "program": "our DFT code", "energy_above_hull_meV_per_atom": 43, "magnetic_order": "none"}, "run_times": {"this_property": ["Our DFT code, r²SCAN single point with Bader charges (8 atoms, 540 k-points): 27 s on 4 vCPUs (AMD EPYC)."]}}